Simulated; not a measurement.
{"formula": "K2PaBr6", "space_group": "P2_1/c", "property": "orbital make-up of the electronic states", "method": {"name": "r²SCAN+rVV10, with Löwdin's projections of the states", "program": "our DFT code", "known_error": "In our tests on 61 crystals, our DFT code and VASP agreed within 0.05 eV on a centre and 1 point on a share nine times in ten, but another choice of orbitals often changes a share by 10 to 60% of itself, and typically moves a centre by 0.1 eV, or by 0.3 for an early metal's d and 0.7 for a metal's p."}, "notes": ["Our DFT code projects the states on free atoms' orbitals, made orthogonal by Löwdin's method, and our own script averages over energy, so counts and shares are approximate.", "A shell's centre is the mean energy of the middle 80% of its filled states, over all its element's atoms, and its marks are the means around their 10% and 90% points. Its count includes its share of the bonds, so a formally empty shell has one too.", "Energies are from the valence-band top, and states are counted down to −12 eV, or −17 for K 3p, Pa 6d and Br 4p. A shell may have gaps between its marks, so its centre is a mean and needn't be a level. Weight in a distant band can pull a mark far out, and the centre too.", "In reality the 5f states of Pa are much changed by spin–orbit coupling and by correlation, which are left out, so their figures are only a rough guide.", "The shares of the highest filled and the lowest empty state are means over any states that are degenerate with them. Those within 0.3 eV can differ, since a flatter band nearby can outweigh that state.", "The rest of the states lies in shells that aren't named, such as most elements' outer s, or in no orbital, as between the atoms. Most metals' empty p shells aren't projected on, so their neighbours' counts and shares take in part of that weight.", "The d shell of Pa is wide enough to take in part of the neighbours' states, so its weight in the filled states can be too high.", "These states are calculated without spin–orbit coupling, which would split Br 4p.", "The remaining notes are on the crystal's structure and ground state.", "Few compounds of Pa have been made, so a missing competing phase is likelier than usual.", "A partly filled 5f shell has several states in r²SCAN, and a calculation can end in one that is up to 0.1 eV per atom above the lowest, with another gap and another ranking of the magnetic orders.", "r²SCAN puts the filled 5f levels of protactinium too high and the empty ones too low, so the real gap may be much wider than r²SCAN's, as it was by 1.5 to 2 eV in our tests of three dioxides.", "With spin–orbit coupling a gap in r²SCAN+rVV10 is usually too narrow, so it needn't be nearer the real one than the gap without.", "r²SCAN+rVV10 can choose the wrong magnetic order, or give one to a crystal that really has none."], "caution": "The crystal's structure or ground state is in some doubt; see the notes after the results.", "values": {"filled_shells": {"K 3p": {"electrons_per_atom": 6.0, "centre_eV": -14.1, "lower_mark_eV": -14.2, "upper_mark_eV": -14.1}, "Pa 6d": {"electrons_per_atom": 2.3, "centre_eV": null, "lower_mark_eV": null, "upper_mark_eV": -3.5}, "Pa 5f": {"electrons_per_atom": 1.8, "centre_eV": -1.33, "lower_mark_eV": -3.4, "upper_mark_eV": 0.0}, "Br 4p": {"electrons_per_atom": 5.4, "centre_eV": -3.41, "lower_mark_eV": -4.4, "upper_mark_eV": -2.6}}, "shares_within_0.3_eV_of_the_valence_band_top_percent": {"Pa 5f": 100}, "shares_within_0.3_eV_of_the_conduction_band_bottom_percent": {"Pa 5f": 86, "Br 4p": 11, "the rest": 3}, "shares_of_the_highest_filled_state_percent": {"Pa 5f": 100}, "shares_of_the_lowest_empty_state_percent": {"Pa 5f": 89, "Br 4p": 9, "the rest": 3}, "other_spins_edge_below_the_valence_band_top_eV": 2.47, "other_spins_edge_above_the_conduction_band_bottom_eV": 0.44, "top_and_bottom_have_opposite_spins": false}, "structure": {"cell": {"a": 7.365, "b": 8.133, "c": 12.635, "beta": 123.91}, "sites": [["K", "4e", 0.2806, 0.09, 0.7488], ["Pa", "2a", 0, 0, 0], ["Br", "4e", 0.1568, 0.0224, 0.258], ["Br", "4e", 0.2267, 0.7028, 0.0479], ["Br", "4e", 0.3646, 0.1814, 0.05]], "relaxed_in": "r²SCAN+rVV10", "starting_structure": "a calculated one from the Alexandria database"}, "ground_state": {"method": "r²SCAN+rVV10", "program": "our DFT code", "energy_above_hull_meV_per_atom": 0, "magnetic_order": "ferromagnetic", "kind_of_order_is_decided_in_this_method": false}, "notes_on_the_results": {"notes": ["Part of Pa 6d lies far down, among the s bands, which pull its lower mark down to −15.7 eV, and can pull its centre too, which comes out at −5.78 eV, so neither is given as a value.", "The highest energy at which K 3p holds most of the states is −13.99 eV, and the next band begins 9.15 eV above that.", "The remaining notes are on the crystal's structure and ground state.", "The ground state's moments on protactinium are the spins alone, without the orbital moments that spin–orbit coupling brings. The real moments on protactinium, and their order, may be quite different, or they may vanish.", "The magnetic order is undecided, since the lowest states are too close to rank with confidence. The spins lie 7.4 Å or more apart and hardly couple, so they would be paramagnetic at all but the lowest temperatures."]}, "run_times": {"this_property": ["Our DFT code, r²SCAN+rVV10 single point with density of states (18 atoms, 36 k-points, 336-point k-mesh for the density of states, spin-polarised): 2.2 min on 16 vCPUs (Intel Xeon)."]}}